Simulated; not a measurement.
{"formula": "InAlP2", "space_group": "P-4m2", "property": "a calculation that gave no result", "of": {"calculation": "a search for hops corrected by DFT", "settings": {"ion": "Al", "by": "vacancy", "directions": 1}}, "method": {"name": "a search for hops corrected by DFT, for the crystal as relaxed in r²SCAN", "program": "UPET 0.3.1, and the DFT code"}, "notes": ["The remaining notes are on the crystal's structure and ground state.", "The gap in r²SCAN is typically 20 to 30% too narrow, by our tests."], "caution": "The crystal's structure or ground state is in some doubt; see the notes after the results.", "structure": {"cell": {"a": 4.017, "c": 5.693}, "sites": [["In", "1a", 0, 0, 0], ["Al", "1c", 0.5, 0.5, 0.5], ["P", "2g", 0, 0.5, 0.2725]], "relaxed_in": "r²SCAN", "starting_structure": "a calculated one, made by putting other elements into a structure from the Materials Project or the Crystallography Open Database and relaxing it with the learned potential PET-OMat"}, "ground_state": {"method": "r²SCAN", "program": "dft", "energy_above_hull_meV_per_atom": 14, "magnetic_order": "none"}, "notes_on_the_results": {"notes": ["No barrier is given for Al by vacancies, since DFT didn't settle the saddle in 10 steps from the learned potential's structure. The search ran in the learned potential PET-MAD, in a supercell of 64 atoms that repeats every 11.4 Å, with the crystal's lattice held. The vacancy is made by removing Al³⁺, against a uniform background charge. A real vacancy may take a lower charge than that. Energies are counted from the vacancy's lowest form, and the potential's values, with the same correction for the cell's size, are in brackets. Those values and all of the potential's other figures below come from structures that the potential relaxed and DFT didn't. The hop calculated in r²SCAN is one of 4.02 Å along a, with its saddle at 2.26 eV (1.87). DFT's steps broke off before they had settled the saddle at 2.26 eV, so that energy is only the last step's, and is no result. The potential's own energies, on structures that it relaxed and DFT didn't, give 1.87 eV. Taken as they stand, DFT's give a path in the ab plane at 2.26 eV, which includes −0.06 eV for the cell's size, from structures that the potential relaxed and DFT didn't. That figure comes from a run that broke down, so it is no result. In the supercell the potential has 1.93 eV for the saddle that limits its own easiest path, and on the same structures, with no atom moved, a second potential, PET-OMat, has 1.56 eV.", "The remaining notes are on the crystal's structure and ground state.", "Another structure of this formula, one from Alexandria in space group I-42d, lies 14 meV per atom below the crystal."]}, "run_times": {"this_calculation": ["The learned potential PET-MAD, relaxations and nudged elastic bands for a vacancy's hops, then single points of the smaller cell in PET-OMat (63 atoms, at least 3 paths, minima and saddles relaxed again with 255 atoms): 13 min on 16 vCPUs (AMD EPYC).", "The learned potential PET-MAD, finite-difference Hessian to precondition DFT's steps, 2 runs (63 atoms): 41 s each on 4 vCPUs (Intel Xeon).", "r²SCAN single point, 13 runs (63 atoms, 1 k-point, charged cell): 18 to 28 s each on 4 vCPUs (AMD EPYC), summing to 5.3 min.", "Together these used 3.9 vCPU-hours."]}}